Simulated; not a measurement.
{"formula": "Co2MnSi", "space_group": "Fm-3m", "property": "optical response and colour of a metal", "method": {"name": "r²SCAN", "program": "dft", "known_error": "In our tests on 21 metals, its reflectance near 633 nm missed the measured one by 4 percentage points in the median, but by 19 to 28 in copper, TiN and AuAl₂, and in an earlier test by 38 in VN."}, "notes": ["The spectrum is that of independent particles, without local fields or spin–orbit coupling. The free electrons' damping isn't calculated, but taken as 0.1 eV. The transitions between bands are smeared by 0.1 eV, and their lifetimes, which would smooth peaks and dips, are left out.", "A reflectance is a flat surface's at normal incidence, and the colour is that of its mirror reflection in daylight. They and ε are means over polarisations. The film is free-standing and has that mean ε, and the sunlight is AM1.5G. The sphere is far smaller than the wavelength, and a value for a range is a mean over photon energy.", "These are the figures of the magnetic order that is given, and can change much with that order. The plasma energy and colour can be far off if the moments are false.", "The lowest plasmon is taken as the first energy at which ε₁ rises through zero with an ε₂ under 2, or under 5 if that zero is sharp. The strongest peak of energy loss can lie far higher. Over 8 eV ε₁ often grazes zero, so the plasmon can be many eV wide, and another zero could have counted. Its energy hasn't been tested against measurement.", "The remaining notes are on the crystal's structure and ground state.", "r²SCAN can give a metal moments that are too large, or that the real one lacks, and can choose the wrong order."], "values": {"unscreened_plasma_energy_of_free_electrons_eV": 4.88, "lowest_plasmon_eV": 19.23, "interband_onset_eV": null, "reflectance_percent": {"450 nm": 51, "550 nm": 38, "633 nm": 36, "650 nm": 36}, "permittivity_at_633_nm": {"ε1": 10, "ε2": 8.9}, "interband_ε2": {"0.5 eV": 30, "0.75 eV": 13, "1 eV": 9.1, "1.25 eV": 8.5, "1.5 eV": 7.1, "2 eV": 8.6, "3 eV": 27, "5 eV": 9.0}, "colour_CIELAB": {"L*": 68, "a*": 3, "b*": -12, "C*": 12}, "sunlight_absorbed_by_an_opaque_piece_percent": 52, "daylight_through_a_10_nm_film_percent": 36, "absorption_of_a_small_sphere_in_water_um2_per_um3": {"400 to 700 nm": 6.5, "700 to 1350 nm": 10}, "mean_interband_ε2_from_800_to_2500_nm": 12}, "structure": {"cell": {"a": 5.584}, "sites": [["Co", "8c", 0.25, 0.25, 0.25], ["Mn", "4a", 0, 0, 0], ["Si", "4b", 0.5, 0.5, 0.5]], "relaxed_in": "r²SCAN", "starting_structure": "a calculated one from the Materials Project"}, "ground_state": {"method": "r²SCAN", "program": "dft", "energy_above_hull_meV_per_atom": 0, "magnetic_order": "ferromagnetic"}, "notes_on_the_results": {"notes": ["The DFT code found the electrons' ground state again for the spectrum, with its own PAW datasets, at the structure that an earlier build had relaxed. The spectrum's ε₁ includes, at each photon energy, the part from the empty bands above those that are summed, and from the atoms' cores where their datasets allow that.", "The mean ε₁ first rises through zero at 1.33 eV, but with an ε₂ of 9.0 that is too damped to count as a plasmon. The lowest zero that is sharp, or has little loss, is the plasmon at 19.23 eV.", "Up to 8 eV, the mean ε₂ of the transitions between bands has a local peak of 33 at 3.4 eV. It is already over 1 at 0.3 eV, the lowest energy that is looked at, so no onset is given. A clear window, in which it stays under 1 just above the plasmon, is looked for only where the plasmon lies under 5 eV.", "Between 0.5 and 5 eV, a small sphere of it in water absorbs with its most prominent peak at 4.64 eV, where its cross-section for each volume is 59 μm² per μm³ and ε is −0.90 + 7.6i. The sphere's plasmon needs ε₁ near −3.5 and a small ε₂.", "ε₁ only grazes zero at the plasmon of 19.23 eV, so a small change in ε₁ would remove that crossing. At energies just above the plasmon it stays under 0.02, and it turns negative again at 19.54 eV. Its widest positive stretch after that is from 21.13 eV to the spectrum's end, at 24.00 eV."]}, "run_times": {"this_property": ["r²SCAN single point with independent-particle optics (4 atoms, 17×17×17 k-mesh, 31 empty bands, k·p interpolation between the k-points, spin-polarised): 39 s on 16 vCPUs (Intel Xeon)."]}}